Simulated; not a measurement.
{"material": "amorphous SiO₂/largely crystalline HfO₂ with an oxide layer of 50% Pr and 50% Ti, at 3.6×10¹⁴ cations/cm²", "family": "thinner and thicker dipole layers between amorphous silica and largely crystalline hafnia", "design": {"dopant": "Pr", "codopant": "Ti", "share": 50, "cations": 4}, "added_cations_1e14_per_cm2": {"Pr": 1.81, "Ti": 1.81}, "method": "Learned potentials made this structure. NEP89 quenched the two films, and PET-MAD relaxed them, and then, with every mass set to 25 u, melted the middle of the stack at 5000 K, held it at 3200 K for 4.5 ps, cooled it to 1400 K in 9 ps and then to 100 K, and relaxed it. r²SCAN in our DFT code at 500 eV (PAW, Γ point, dipole correction) then relaxed it for up to 12 steps, towards 0.12 eV/Å. Atoms tagged 0 stayed where the potentials put them, and those tagged 2 moved as one body. The undoped stacks' and crystalline oxides' values were calculated beforehand in our DFT code, with the same PAW files. A threshold shift is the vacuum step of a blank, which is the same stack with a layer of HfO₂, less this stack's. The learned potential is poor for open 4f shells, so it melted La in place of Pr, and only the DFT relaxation tells the two apart. There Pr is trivalent, with its 4f electrons held in the core, so their levels are left out of the gap. The blank's layer has as many cations as this one. What HSE06 adds to the blank is taken from a blank with eight. No cell was tested for whether bonds still join the silica to the hafnia.", "check_against_measurements": "At this dose the method failed its check. With La, Al and Y, mean shifts from the blank were 0.165 V off, where predicting no shift gives 0.166, though the three came out in the measured order. From the stack with no layer, which wasn't the check's zero, they were 0.05 V off. The measured values were interpolated or scaled from other doses, and the other elements and quantities are unchecked at this one. No measured shift was compared for Pr. Measured with Ti alone, in other stacks: about +0.25 V for 1 nm of its oxide (Maeng et al., Applied Physics Letters 96, 082905, 2010).", "limits": "There is no silicon channel, gate metal or fixed charge, and the layer was put at the interface by hand. The potentials have no explicit long-range electrostatics. PET-MAD's energies favour large dipoles more than r²SCAN's do, so it probably exaggerates differences between layers. The slab's free faces can set its gap. The melt's height is fixed by an assumed volume for each oxide, which the added thickness mostly repeats.", "note": "This is one small glass. Its step scatters from glass to glass by 0.6 to 1.2 V, depending on the layer, so only the mean of many is a prediction. A state's shares are as our DFT code divides it among the atoms, and another division would give other shares.", "caution": "Some of these results are doubtful; see the notes after them.", "zero_of_the_shifts": "The blank only adds HfO₂ to HfO₂, which should shift nothing, yet its vacuum step lies 0.21 ± 0.05 V from that of the stack with no layer, for an unknown cause. So the zero of these shifts is unsure by about that much, and those from the blank were mostly more negative than the measured ones.", "threshold_shift_of_all_cells_V": {"mean": -0.266, "standard_error": 0.067, "cells": 128, "mean_from_the_stack_with_no_layer": -0.053}, "r2SCAN": {"vacuum_step_hafnia_less_silica_eV": -1.127, "slab_gap_eV": 3.373, "highest_filled_state_shares": {"O": 0.95, "Si": 0.0, "Hf": 0.05, "Ti": 0.0, "Pr": 0.0}, "lowest_empty_state_shares": {"O": 0.19, "Si": 0.0, "Hf": 0.03, "Ti": 0.78, "Pr": 0.0}, "threshold_shift_V": -0.716, "largest_force_left_eV_per_angstrom": 0.339, "dopants": {"Pr": {"effective_coordination_number": 4.4, "oxygen_bond_angstrom": 2.372, "share_of_its_oxygens_on_Si": 0.4, "share_of_its_oxygens_on_Hf": 0.7}, "Ti": {"effective_coordination_number": 4.38, "oxygen_bond_angstrom": 1.907, "share_of_its_oxygens_on_Si": 0.25, "share_of_its_oxygens_on_Hf": 0.62}}, "Si_O_Si_bridges": 44, "oxygens_on_one_Si": 8, "O_O_bonds": 0}, "structure_from_the_learned_potentials": {"cell_angstrom": [10.5, 10.5, 28.0], "elements": "O Si O Si O O O Si Si Si Si O O O O O O O Si O O O O O O O O Si Si O O O Si Si Si Si O O O O O Si O Si Si O O Si O O O Si Si Si O O Si O O O O O O O O O O Si Si O O Si O O O Hf Hf O O O O Hf Hf O O Hf O O O Hf Hf O Hf O O O O O O Hf Hf Hf O Hf Hf O O O O O O O O O Hf Hf Hf O O O O Hf Hf O O O Hf O O Hf O Hf Hf O Hf O O O O Hf O O O O O Ti O Pr Pr O Ti O O O O", "tags": "00011100100010000111001100100010110000110000111000011111110011111011111012211122112222122111112111222211121111111112222122222211112121212212222211111111111", "positions_angstrom": [[5.39, 8.342, 5.927], [2.246, 3.444, 6.01], [2.34, 6.485, 7.995], [2.444, 9.002, 11.51], [9.051, 5.147, 10.703], [5.864, 8.478, 13.329], [1.194, 2.421, 5.293], [0.856, 8.887, 6.509], [8.924, 4.025, 9.553], [4.861, 2.137, 6.625], [2.404, 6.354, 6.365], [0.125, 1.775, 7.618], [9.342, 9.644, 10.793], [1.341, 10.381, 6.071], [5.27, 7.155, 8.242], [6.27, 3.005, 6.637], [5.158, 4.375, 8.485], [3.433, 3.788, 10.316], [1.709, 1.358, 11.313], [5.358, 6.217, 12.038], [3.773, 2.955, 5.718], [7.704, 4.504, 8.521], [0.98, 9.206, 17.271], [2.325, 3.828, 15.498], [3.962, 6.274, 5.997], [1.108, 8.76, 8.106], [2.521, 8.161, 10.129], [6.443, 4.4, 7.49], [5.823, 9.786, 6.54], [7.312, 9.922, 5.951], [7.163, 0.362, 10.172], [1.628, 7.661, 5.77], [4.914, 5.24, 13.278], [7.142, 1.839, 10.852], [0.986, 2.712, 8.598], [5.941, 8.342, 9.098], [6.418, 5.698, 6.498], [5.719, 9.681, 8.169], [2.746, 0.108, 11.358], [0.961, 8.975, 12.151], [4.353, 1.982, 8.176], [0.433, 1.247, 6.114], [5.031, 0.62, 6.067], [8.786, 10.09, 6.504], [10.168, 9.972, 12.147], [5.303, 8.41, 10.583], [3.521, 8.264, 12.479], [1.553, 7.498, 9.008], [9.752, 8.802, 6.241], [9.444, 0.815, 5.652], [1.853, 4.984, 5.675], [2.541, 4.118, 11.644], [10.399, 5.957, 11.1], [5.098, 7.835, 12.08], [0.28, 0.984, 11.982], [3.296, 4.859, 12.892], [10.163, 9.704, 15.13], [5.738, 2.56, 10.391], [0.121, 3.906, 9.245], [8.699, 10.322, 8.119], [7.552, 8.338, 9.358], [7.284, 1.749, 12.429], [4.518, 6.244, 14.497], [0.317, 6.84, 9.8], [1.59, 1.792, 9.772], [2.088, 3.343, 7.609], [2.122, 2.645, 12.23], [8.24, 9.81, 9.598], [4.626, 3.128, 9.366], [8.421, 2.618, 10.151], [9.466, 10.004, 13.619], [5.295, 6.881, 6.64], [3.829, 4.075, 18.891], [7.863, 0.535, 22.703], [7.535, 9.285, 20.89], [4.988, 5.791, 18.538], [2.284, 7.658, 17.545], [3.784, 7.498, 18.822], [10.304, 0.54, 22.652], [5.006, 9.292, 20.693], [6.004, 8.46, 16.634], [2.338, 3.936, 17.558], [1.173, 4.035, 21.178], [2.612, 4.034, 22.705], [5.054, 7.54, 22.652], [9.009, 5.786, 22.278], [8.842, 7.632, 18.223], [7.863, 4.035, 22.707], [2.286, 2.285, 20.891], [10.022, 2.211, 18.682], [2.595, 5.766, 15.067], [6.311, 4.06, 19.004], [7.574, 4.052, 17.105], [0.732, 2.411, 17.043], [2.613, 0.534, 22.705], [9.123, 9.644, 16.362], [3.48, 9.677, 17.5], [0.828, 7.48, 19.081], [7.535, 2.287, 20.891], [3.758, 5.785, 22.28], [3.758, 9.284, 22.278], [6.423, 4.037, 21.18], [8.167, 7.176, 14.983], [10.122, 5.819, 18.47], [9.843, 9.374, 18.427], [2.285, 9.285, 20.89], [5.826, 0.503, 18.969], [3.524, 5.659, 16.985], [0.269, 8.197, 14.834], [0.799, 0.415, 15.323], [8.542, 3.026, 15.616], [8.932, 3.888, 18.586], [3.301, 2.006, 17.559], [6.069, 2.67, 16.818], [5.066, 2.379, 18.525], [1.172, 0.536, 21.179], [9.009, 2.286, 22.28], [10.304, 4.041, 22.649], [10.258, 2.292, 20.694], [8.899, 0.624, 18.637], [7.864, 7.535, 22.704], [1.173, 7.536, 21.177], [9.008, 9.285, 22.279], [2.613, 7.534, 22.703], [10.257, 9.295, 20.693], [10.257, 5.794, 20.693], [5.157, 9.117, 18.522], [6.26, 7.478, 19.083], [0.547, 5.435, 14.434], [4.77, 8.682, 15.014], [2.285, 5.784, 20.89], [1.951, 0.518, 17.14], [6.423, 7.536, 21.179], [1.025, 0.62, 18.968], [6.422, 0.535, 21.178], [5.702, 3.939, 13.679], [7.536, 5.785, 20.892], [10.304, 7.54, 22.649], [0.934, 4.098, 19.05], [3.758, 2.284, 22.28], [5.008, 2.291, 20.696], [5.053, 4.04, 22.651], [5.054, 0.537, 22.651], [5.007, 5.794, 20.695], [1.21, 5.016, 11.437], [7.663, 7.198, 16.712], [1.14, 5.89, 17.088], [0.172, 2.897, 14.812], [6.336, 1.846, 14.475], [9.906, 6.806, 12.386], [9.852, 6.795, 14.214], [8.908, 5.646, 16.814], [6.409, 5.773, 16.976], [4.79, 0.083, 14.912], [2.885, 7.818, 15.583]]}, "structure_after_r2SCAN": {"cell_angstrom": [10.5, 10.5, 28.0], "elements": "O Si O Si O O O Si Si Si Si O O O O O O O Si O O O O O O O O Si Si O O O Si Si Si Si O O O O O Si O Si Si O O Si O O O Si Si Si O O Si O O O O O O O O O O Si Si O O Si O O O Hf Hf O O O O Hf Hf O O Hf O O O Hf Hf O Hf O O O O O O Hf Hf Hf O Hf Hf O O O O O O O O O Hf Hf Hf O O O O Hf Hf O O O Hf O O Hf O Hf Hf O Hf O O O O Hf O O O O O Ti O Pr Pr O Ti O O O O", "tags": "00011100100010000111001100100010110000110000111000011111110011111011111012211122112222122111112111222211121111111112222122222211112121212212222211111111111", "positions_angstrom": [[5.39, 8.342, 5.927], [2.246, 3.444, 6.01], [2.34, 6.485, 7.995], [2.564, 8.963, 11.435], [9.063, 5.158, 10.684], [5.996, 8.652, 13.177], [1.194, 2.421, 5.293], [0.856, 8.887, 6.509], [8.912, 4.013, 9.569], [4.861, 2.137, 6.625], [2.404, 6.354, 6.365], [0.125, 1.775, 7.618], [9.422, 9.653, 10.73], [1.341, 10.381, 6.071], [5.27, 7.155, 8.242], [6.27, 3.005, 6.637], [5.158, 4.375, 8.485], [3.424, 3.731, 10.199], [1.804, 1.312, 11.276], [5.57, 6.378, 11.753], [3.773, 2.955, 5.718], [7.704, 4.504, 8.521], [1.627, 9.01, 16.979], [3.13, 3.655, 15.116], [3.962, 6.274, 5.997], [1.108, 8.76, 8.106], [2.617, 8.124, 10.057], [6.443, 4.4, 7.49], [5.823, 9.786, 6.54], [7.312, 9.922, 5.951], [7.199, 0.352, 10.155], [1.628, 7.661, 5.77], [5.136, 5.333, 12.924], [7.129, 1.796, 10.878], [0.986, 2.712, 8.598], [5.941, 8.342, 9.098], [6.418, 5.698, 6.498], [5.719, 9.681, 8.169], [2.857, 0.082, 11.299], [1.066, 8.887, 12.01], [4.353, 1.982, 8.176], [0.433, 1.247, 6.114], [5.031, 0.62, 6.067], [8.786, 10.09, 6.504], [10.28, 9.869, 12.082], [5.272, 8.624, 10.523], [3.622, 8.239, 12.428], [1.553, 7.498, 9.008], [9.752, 8.802, 6.241], [9.444, 0.815, 5.652], [1.853, 4.984, 5.675], [2.614, 4.117, 11.533], [10.45, 5.897, 11.087], [5.205, 7.955, 11.98], [0.42, 0.91, 12.037], [3.492, 4.97, 12.599], [10.509, 9.382, 14.941], [5.745, 2.525, 10.375], [0.121, 3.906, 9.245], [8.699, 10.322, 8.119], [7.554, 8.323, 9.368], [7.147, 1.577, 12.448], [4.859, 6.239, 14.224], [0.34, 6.849, 9.827], [1.581, 1.77, 9.762], [2.088, 3.343, 7.609], [2.272, 2.618, 12.181], [8.261, 9.792, 9.592], [4.663, 3.103, 9.339], [8.406, 2.64, 10.245], [9.642, 9.723, 13.555], [5.295, 6.881, 6.64], [4.623, 3.815, 18.519], [8.666, 0.314, 22.315], [8.337, 9.064, 20.502], [5.692, 5.581, 18.18], [2.998, 7.434, 17.341], [4.54, 7.277, 18.591], [11.106, 0.319, 22.264], [5.809, 9.071, 20.306], [6.483, 8.39, 16.276], [3.13, 3.648, 17.194], [1.975, 3.814, 20.79], [3.414, 3.813, 22.317], [5.856, 7.319, 22.264], [9.811, 5.565, 21.89], [9.59, 7.323, 18.039], [8.665, 3.814, 22.319], [3.088, 2.064, 20.503], [10.864, 1.98, 18.289], [2.912, 5.622, 14.819], [7.115, 3.816, 18.602], [8.288, 3.927, 16.659], [1.547, 2.151, 16.608], [3.415, 0.314, 22.317], [9.533, 9.189, 16.233], [4.122, 9.336, 17.211], [1.572, 7.217, 18.743], [8.338, 2.066, 20.503], [4.56, 5.564, 21.892], [4.561, 9.063, 21.89], [7.225, 3.816, 20.792], [8.468, 7.117, 14.736], [10.802, 5.602, 18.062], [10.556, 9.132, 18.171], [3.087, 9.064, 20.502], [6.589, 0.292, 18.573], [4.13, 5.528, 16.775], [0.626, 7.87, 14.672], [1.125, 0.098, 15.034], [9.224, 3.028, 15.203], [9.761, 3.719, 18.051], [4.08, 1.75, 17.182], [6.702, 2.567, 16.34], [5.844, 2.162, 18.141], [1.974, 0.315, 20.791], [9.811, 2.065, 21.892], [11.106, 3.82, 22.261], [11.06, 2.072, 20.306], [9.694, 0.434, 18.264], [8.666, 7.314, 22.316], [1.975, 7.315, 20.789], [9.811, 9.064, 21.891], [3.415, 7.313, 22.315], [11.059, 9.074, 20.305], [11.059, 5.573, 20.305], [5.84, 8.918, 18.199], [7.044, 7.315, 18.645], [1.0, 5.085, 14.167], [4.977, 8.628, 14.914], [3.088, 5.563, 20.502], [2.702, 0.245, 16.579], [7.225, 7.315, 20.791], [1.848, 0.464, 18.588], [7.224, 0.314, 20.79], [5.879, 3.978, 13.158], [8.338, 5.564, 20.504], [11.106, 7.32, 22.261], [1.737, 3.858, 18.659], [4.56, 2.064, 21.892], [5.81, 2.07, 20.308], [5.855, 3.819, 22.263], [5.856, 0.316, 22.263], [5.809, 5.573, 20.307], [1.252, 4.918, 11.327], [8.235, 7.189, 16.488], [1.763, 5.692, 16.668], [0.766, 2.622, 14.449], [5.847, 1.983, 14.236], [10.067, 6.637, 12.454], [10.164, 6.425, 14.271], [9.596, 5.61, 16.282], [7.077, 5.624, 16.646], [4.341, 0.026, 14.879], [3.256, 7.661, 15.339]]}, "notes_on_the_results": {"known_limit": "Where our DFT code holds a lanthanide's 4f shell in the core, it uses pslibrary's PAW files with an added f projector. That projector was set by agreement with VASP, so a repeat in VASP isn't wholly independent. "}, "run_times": ["melt and quench of 2 cells with the learned potential PET-MAD, 64 runs (155 atoms): 2,982 to 7,378 s each on 4 vCPUs (AMD EPYC, Intel Xeon).", "r²SCAN relaxation in our DFT code, 128 runs (155 atoms): 131 to 1,157 s each on 16 vCPUs (AMD EPYC, Intel Xeon).", "HSE06 single point in our DFT code, 4 runs (155 atoms): 582 to 663 s each on 16 vCPUs (AMD EPYC)."]}